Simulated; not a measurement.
{"formula": "Mg8Pd2Al", "space_group": "C2/m", "property": "orbital make-up of the electronic states", "method": {"name": "r²SCAN, with Löwdin's projections of the states", "program": "our DFT code", "known_error": "In our tests on 61 crystals, our DFT code and VASP agreed within 0.05 eV on a centre and 1 point on a share nine times in ten, but another choice of orbitals often changes a share by 10 to 60% of itself, and typically moves a centre by 0.1 eV, or by 0.3 for an early metal's d and 0.7 for a metal's p."}, "notes": ["Our DFT code projects the states on free atoms' orbitals, made orthogonal by Löwdin's method, and our own script averages over energy, so counts and shares are approximate.", "A shell's centre is the mean energy of the middle 80% of its filled states, over all its element's atoms, and its marks are the means around their 10% and 90% points. Its count includes its share of the bonds, so a formally empty shell has one too.", "Energies are from the Fermi level, and states are counted down to −12 eV, or −17 for Al 3p. A shell may have gaps between its marks, so its centre is a mean and needn't be a level. Weight in a distant band can pull a mark far out, and the centre too.", "Densities of states are of both spins, and are converged to about 5%, except beside narrow peaks and in dips. Those at the Fermi level are averaged over about 0.1 eV, so beside a steep edge they take in its tail."], "caution": "Some of these results are doubtful; see the notes after them.", "structure": {"cell": {"a": 8.076, "b": 11.882, "c": 4.878, "beta": 104.33}, "sites": [["Mg", "4g", 0, 0.2451, 0], ["Mg", "4i", 0.3749, 0, 0.1823], ["Mg", "8j", 0.1917, 0.1298, 0.5793], ["Pd", "4h", 0, 0.3204, 0.5], ["Al", "2a", 0, 0, 0]], "relaxed_in": "r²SCAN", "starting_structure": "a calculated one from the Alexandria database"}, "values": {"filled_shells": {"Pd 4d": {"electrons_per_atom": 9.7, "centre_eV": -3.54, "lower_mark_eV": -4.1, "upper_mark_eV": -2.8}, "Al 3p": {"electrons_per_atom": 3.7, "centre_eV": -2.25, "lower_mark_eV": -4.8, "upper_mark_eV": -0.6}}, "states_at_the_fermi_level_per_eV_per_atom": 0.33, "mean_states_per_eV_per_atom_in_ranges_from_the_fermi_level": {"−1.5 to 0 eV": 0.35, "−0.3 to 0 eV": 0.33, "0 to 0.3 eV": 0.34, "0 to 1.5 eV": 0.38}, "shares_at_the_fermi_level_percent": {"Al 3p": 14, "Pd 4d": 4, "the rest": 82}, "states_at_the_fermi_level_per_eV_per_atom_of_its_element": {"Pd 4d": 0.068, "Al 3p": 0.52}}, "ground_state": {"method": "r²SCAN", "program": "our DFT code", "energy_above_hull_meV_per_atom": 120, "magnetic_order": "none"}, "notes_on_the_results": {"notes": ["Within 1.5 eV of the Fermi level the density of states, per eV and atom and averaged over about 0.1 eV, is highest (0.47) at +0.90 eV. Within 1.5 eV of the Fermi level it is lowest (0.29) at −0.50 eV.", "The rest of the states lies in shells that aren't named, such as most elements' outer s, or in no orbital, as between the atoms. At the Fermi level it is so large that the named shells are a poor description. Most metals' empty p shells aren't projected on, so their neighbours' counts and shares take in part of that weight."]}, "run_times": {"this_property": ["Our DFT code, r²SCAN single point with density of states (11 atoms, 288 k-points, 1,400-point k-mesh for the density of states): 45 s on 16 vCPUs (Intel Xeon)."]}}